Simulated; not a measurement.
{"formula": "Li(N2H4)2(BH4)", "space_group": "Pca2_1", "property": "Bader charges", "method": {"name": "r²SCAN+rVV10, with Bader's analysis of the density", "program": "our DFT code", "known_error": "In our tests on over 100 crystals, our DFT code's and VASP's mean charges of an element differed by 0.01 e in the median, and by about 0.3 e at most, in perchlorates, where our DFT code's match a calculation with all the electrons."}, "notes": ["Sites are numbered by element in the order of the structure's list, and are given only where an element's atoms differ by 0.05 e or more.", "A Bader charge is not an oxidation state: in a salt it's usually smaller, and in an alloy it also counts how the atoms share the space.", "Our own script averages the atoms' charges, and gives any maximum of the density on a bond between two like atoms of a non-metal or metalloid to those atoms.", "The remaining notes are on the crystal's structure and ground state.", "The gap in r²SCAN+rVV10 is typically 20 to 30% too narrow, by our tests."], "caution": "The crystal's structure or ground state is in some doubt; see the notes after the results.", "structure": {"cell": {"a": 11.739, "b": 6.373, "c": 7.378}, "sites": [["Li", "4a", 0.2195, 0.0132, -0.0321], ["B", "4a", -0.0037, 0.3158, 0.2806], ["N", "4a", 0.1359, 0.1695, 0.7604], ["N", "4a", 0.1485, 0.8633, 0.3366], ["N", "4a", 0.2109, 0.2483, 0.6208], ["N", "4a", 0.1828, 0.7909, 0.1598], ["H", "4a", -0.0181, 0.785, 0.6426], ["H", "4a", 0.0011, 0.7989, 0.9135], ["H", "4a", 0.0843, 0.0616, 0.7], ["H", "4a", 0.091, 0.9814, 0.3177], ["H", "4a", 0.0994, 0.6073, 0.7687], ["H", "4a", 0.0674, 0.4554, 0.2995], ["H", "4a", 0.0846, 0.2889, 0.8038], ["H", "4a", 0.107, 0.7469, 0.4051], ["H", "4a", 0.168, 0.3559, 0.5443], ["H", "4a", 0.1246, 0.6872, 0.1096], ["H", "4a", 0.2427, 0.7117, 0.6778], ["H", "4a", 0.2233, 0.3227, 0.1836]], "relaxed_in": "r²SCAN+rVV10", "starting_structure": "a measured one from the Crystallography Open Database"}, "values": {"mean_charges_e": {"Li": 0.89, "B": 1.79, "N": -0.81, "H": 0.05}, "charges_of_unlike_sites_e": {"H1": -0.65, "H2": -0.65, "H3": 0.4, "H4": 0.41, "H5": -0.65, "H6": -0.65, "H7": 0.4, "H8": 0.38, "H9": 0.39, "H10": 0.4, "H11": 0.39, "H12": 0.4}, "mean_basin_volumes_Å3": {"Li": 3.3, "B": 4.0, "N": 14.1, "H": 6.1}}, "ground_state": {"method": "r²SCAN+rVV10", "program": "our DFT code", "energy_above_hull_meV_per_atom": 223, "magnetic_order": "none"}, "notes_on_the_results": {"notes": ["The remaining notes are on the crystal's structure and ground state.", "The crystal's relaxation moved far from the starting structure.", "Its volume ends 8% smaller than in the measured structure from which it began. The calculation leaves out thermal and zero-point expansion."]}, "run_times": {"this_property": ["Our DFT code, r²SCAN+rVV10 single point with Bader charges (72 atoms, 90 k-points): 22 s on 16 vCPUs (Intel Xeon)."]}}